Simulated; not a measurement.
{"formula": "CsNaCdS2", "space_group": "I-4m2", "property": "band gap under pressure", "method": {"name": "r²SCAN+rVV10, from cells of slightly less and more volume with the shape and atoms relaxed, at 0 K", "program": "dft", "known_error": "In our tests of r²SCAN on nine mostly stiff crystals without moments, the gap's dE/d ln V was on average 1.0 eV from the measured one and its dE/dP 7 meV per GPa, though a soft crystal's error per GPa can be many times that."}, "notes": ["The remaining notes are on the crystal's structure and ground state.", "The gap in r²SCAN+rVV10 is typically 20 to 30% too narrow, by our tests."], "values": {"gap_slope_with_pressure_meV_per_GPa": 47.4, "gap_slope_with_log_volume_eV": -1.23, "least_direct_gap_slope_with_log_volume_eV": -1.23, "hydrostatic_bulk_modulus_GPa": 26.0}, "structure": {"cell": {"a": 4.395, "c": 14.125}, "sites": [["Cs", "2a", 0, 0, 0], ["Na", "2c", 0, 0.5, 0.25], ["Cd", "2d", 0, 0.5, 0.75], ["S", "4e", 0, 0, 0.3529]], "relaxed_in": "r²SCAN+rVV10", "starting_structure": "a calculated one from the Open Quantum Materials Database"}, "ground_state": {"method": "r²SCAN+rVV10", "program": "dft", "energy_above_hull_meV_per_atom": 2, "band_gap_eV": 2.21, "magnetic_order": "none"}, "notes_on_the_results": {"notes": ["With 2% less and more volume (steps of 0.02 in ln V), and the shape and atoms relaxed, the pressure changes by +0.55 and −0.49 GPa, which is a bulk modulus of 26.0 GPa. Each 1% of volume changes a by 0.26% and c by 0.49%.", "The r²SCAN+rVV10 gap changes by +25 meV when squeezed and by −25 meV when stretched, so dE/d ln V is −1.23 eV and dE/dP is 47.4 meV per GPa.", "The gap stays direct, so the least direct gap has nearly the same slope."]}, "run_times": {"this_property": ["r²SCAN+rVV10 relaxation in a fixed cell, 5 runs (5 atoms, 288 k-points): from 19 s (1 step) to 34 s (3 steps) on 4 vCPUs (Intel Xeon), summing to 2.2 min.", "r²SCAN+rVV10 single point with band energies, 3 runs (5 atoms, bands at 39 k-points): from 12 s (75 k-points) to 15 s (64 k-points) on 4 vCPUs (Intel Xeon), summing to 42 s.", "Together these used 12 vCPU-minutes."]}}